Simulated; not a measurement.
{"formula": "BaAgScTe2Se", "space_group": "Cmcm", "property": "point defect", "of": {"defect": "Se vacancy"}, "method": {"name": "HSE06 supercell at one k-point, with the atoms held where r²SCAN+rVV10 left them after a search in PBEsol, and corrected for its size", "program": "VASP 6.6.1, with our DFT code for the band gap and the permittivities, and pydefect 0.10.1 for the correction", "known_error": "Seven anion vacancies' levels were 0.5 eV from measured ones on average."}, "notes": ["The remaining notes are on the crystal's structure and ground state.", "r²SCAN+rVV10 puts Cu's and Ag's filled d levels too high, so such a compound's gap is typically 0.6 to 1.1 eV too narrow, and can close.", "With spin–orbit coupling a gap in r²SCAN+rVV10 is usually too narrow, so it needn't be nearer the real one than the gap without."], "caution": "Some of these results are doubtful; see the notes after them.", "values": {"host_band_gap_eV": 1.24, "stable_charges": [2, 0], "further_charges_may_be_stable": true, "transition_levels": [{"charges": "+2/0", "above_valence_band_eV": 0.42, "below_conduction_band_eV": 0.82}]}, "structure": {"cell": {"a": 4.347, "b": 14.564, "c": 10.768}, "sites": [["Ag", "4c", 0, 0.472, 0.25], ["Ba", "4c", 0, 0.7425, 0.25], ["Sc", "4a", 0, 0, 0], ["Te", "8f", 0, 0.3635, 0.0432], ["Se", "4c", 0, 0.0722, 0.25]], "relaxed_in": "r²SCAN+rVV10", "starting_structure": "a calculated one from the Open Quantum Materials Database"}, "ground_state": {"method": "r²SCAN+rVV10", "program": "our DFT code", "energy_above_hull_meV_per_atom": 46, "magnetic_order": "none"}, "notes_on_the_results": {"notes": ["By its imaginary polar vibration the perfect crystal would distort at 0 K, and these numbers are for the undistorted form.", "Charges from +2 to 0 were calculated, in a supercell of 48 atoms whose images lie 9.8 Å apart. There, at one mean-value k-point, away from Γ, VASP relaxed six defect structures with PBEsol, and then, with r²SCAN+rVV10, the best at each charge that the defect held. A relaxation stops, often at its first step in the second functional, once it is predicted to gain under 4 meV more in the first or 8 meV in the second, and that gain is counted. One that runs out of steps may have up to 50 meV left. The size correction (after Kumagai and Oba) uses a static permittivity taken as 15 to over 200 by axis. In our DFT code's perturbation theory with r²SCAN a polar vibration is imaginary, at 23i cm⁻¹, so the crystal has no static permittivity of its own, and that vibration is taken as real and very soft.", "VASP then ran HSE06 on three of the defect's structures and on the perfect cell, with the atoms held. Those are the states that were stable in r²SCAN or might become so, and the hybrid hasn't tested any other charge. The valence-band top is the perfect cell's highest level, moved by r²SCAN's step from its k-point to the true top, and the gap of 1.2 eV is HSE06's by our DFT code. These values leave out spin–orbit coupling, which narrows the ground state's gap by 0.15 eV.", "As the Fermi level rises through the gap, the defect's charge goes from +2 to 0. (+2/0) lies 0.42 eV above the valence-band top and 0.82 eV below the conduction-band bottom. It takes more than one electron at once, but there the charge +1 lies 0.04 eV higher, so near that a negative U isn't shown. No negative state was found to be stable in the gap.", "Counting from the valence-band top, the study from r²SCAN+rVV10's energies, in the same gap, has (+2/+1) at 0.25 eV; (+1/0) at 0.26 eV.", "At a charge of +2, its 2 nearest Ag (at first 2.62 Å away) move about 0.2 Å outwards, and its 2 nearest Sc (at first 2.89 Å away) move about 0.45 Å outwards. At a charge of 0, its 2 nearest Ag (at first 2.62 Å away) move about 0.85 Å inwards, and its 2 nearest Sc (at first 2.89 Å away) move about 0.2 Å outwards.", "No run was made at a negative charge, since the search stops where PBEsol shows no level of the defect's own for more electrons, so such a state isn't ruled out."]}, "run_times": {"this_property": ["Our DFT code, r²SCAN single point, 2 runs (12 atoms): 11 s (48 k-points) and 18 s (120 k-points) on 4 vCPUs (AMD EPYC).", "Our DFT code, r²SCAN single point with band energies (12 atoms, 80 k-points, bands at 101 k-points): 14 s on 16 vCPUs (AMD EPYC).", "Our DFT code, r²SCAN single point with band energies, 2 runs (12 atoms): 19 s (80 k-points, bands at 18 k-points) and 27 s (81 k-points, bands at 4 k-points) on 4 vCPUs.", "Our DFT code, HSE06 single point with band energies (12 atoms, 48 k-points, bands at 1 k-point): 3.4 min on 16 vCPUs (Intel Xeon).", "Our DFT code, HSE06 single point (12 atoms, 48 k-points): 2.3 min on 16 vCPUs (Intel Xeon).", "Our DFT code, r²SCAN DFPT Γ-point phonons, permittivity and Born charges with their ground state (12 atoms, 80 k-points, 675-point k-mesh for the density and further k-points of its own for the field's response): 9.8 min on 16 vCPUs (Intel Xeon).", "Our DFT code, r²SCAN DFPT Γ-point phonons with their ground state (12 atoms, 288 k-points): 4.5 min on 16 vCPUs (Intel Xeon).", "pydefect, finite-size charge corrections, 8 runs: 2 to 4 s each on 4 vCPUs, summing to 25 s.", "Its runs, timed or not, include those on the perfect crystal, and the semilocal search for the defect's structures."]}}